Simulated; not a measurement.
{"molecule": "SeH(NHtBu)", "what": "The cross section and rate for the ionisation of (tert-butylamido)hydridoselenium by electrons, with its polarisability, in the gas", "formula": "C4H11NSe", "ligands": {"NHtBu": "tert-butylamido"}, "about": "Each species is calculated as one molecule in vacuum, in its lowest form found. Molecules are chosen to fill series, and some have never been made.", "series": ["The ions of MH(NHtBu), in the gas", "The ions of Se(NHtBu)X, in the gas", "The ions of SeHX, in the gas"], "method": {"structure": "The lowest form found of the neutral, a singlet, from starts that the learned potential OrbMol-v2 proposed. It was relaxed in ωB97X-D3(BJ), in PySCF.", "cross_section": "The binary-encounter-Bethe (BEB) model of Kim and Rudd (Phys. Rev. A 50, 3954), a formula with no fitted constant, on the binding and kinetic energies of Hartree–Fock orbitals from PySCF 2.15.1. Those are in def2-TZVP. The level with the largest share (95%) of the orbital that ωB97X-D3(BJ)'s ion lacks is moved to ωB97M-V's vertical ionisation energy, as is any that lies above that, and the others keep Hartree–Fock's energies, which are often too deep. The rates depend strongly on those levels, so they're rougher than the peak. It's the total over all the ions that a collision gives, but leaves out excitation followed by autoionisation. Orbitals of like energies are listed together. Atoms beyond Ne have that basis uncontracted, and SBKJC core potentials, after Huo and Kim (Chem. Phys. Lett. 319, 576). Ionisation from those cores is left out.", "on_G₀W₀'s_levels": "The same sum, on ωB97X-D3(BJ)'s orbitals in that basis, with their binding energies from PySCF's G₀W₀ (density-fitted, by analytic continuation), and with no level moved. Each estimates a band of the photoelectron spectrum, without spin–orbit coupling, though beyond about 20 eV a real band often breaks up into satellites. Levels that DFT puts deeper than 40 eV only keep DFT's energies, and are marked so. A level's make-up is Löwdin's, in the free atoms' orbitals.", "dipole_and_polarisability": "ωB97M-V without its VV10 term, in PySCF, with all electrons in x2c-TZVPPall and diffuse functions. The polarisability is the electronic part alone, from the dipole in small static fields."}, "checks_against_measurements": ["On 13 measured peak cross sections of main-group molecules (etchants, CO2 and halides of Si, Ga, Ge and Sn), BEB on Hartree–Fock's levels is off by a mean of 1.54 Å² (20.6%), and it misses the limits that were set beforehand (20% in values, 50% in their differences, and 85% of those with the right sign). Its mean signed error is -9.8%, and its largest is 3.71 Å². Its differences between related molecules are 38% off, and 10 of the 11 that are clearly not zero have the right sign. On those 13, BEB on G₀W₀'s levels is off by 22.7%, and misses the limits too. On 7 more (alcohols, oxides of nitrogen and C2H2), which are too few to judge, the two are off by 12.5% and 20.6%, or 16.1% and 19.5% with a rough value for SiMe4.", "The rates, and the cross sections away from the peak, aren't checked.", "On 240 measured photoelectron bands up to 20 eV, of 50 small closed-shell molecules with no metal (matched in order), G₀W₀ is off by a mean of 0.24 eV (1.6%) and at most 1.0 eV, which passes the limit of 3% that was set beforehand. On 58 measured first bands of closed shells, many with heavy atoms, G₀W₀ is off by a mean of 0.15 eV (1.3%) and at most 0.5 eV, which passes the limit of 3% that was set beforehand. Radicals' aren't checked.", "On 16 measured polarisabilities (of hydrides, halides, three metallocenes and OsO4), ωB97M-V is off by a mean of 0.31 Å³ (3.6%), which passes the limit of 6% that was set beforehand, as do its trends. It had no case like this one, so this counts as unchecked."], "vertical_ionisation_energy_eV": {"ωB97M-V": 8.84, "PBE0-D3(BJ)": 8.75, "r²SCAN-D4": 8.67, "B2GP-PLYP-D3(BJ)": 8.81, "CCSD(T)": 8.91}, "Hartree–Fock_orbitals_[binding_eV,kinetic_eV,electrons]": [[9.2, 17.7, 2, "moved to the ionisation energy"], [10.5, 41.6, 2], [12.0, 29.5, 2], [12.9, 32.2, 2], [13.3, 31.7, 2], [14.0, 30.3, 4], [14.4, 28.0, 2], [15.0, 26.3, 2], [15.9, 26.0, 2], [16.6, 26.8, 2], [16.9, 26.7, 2], [17.7, 30.2, 2], [20.5, 36.5, 2], [24.2, 22.6, 2], [25.5, 33.9, 4], [28.5, 36.0, 2], [32.8, 42.2, 2], [305.6, 435.9, 8], [423.6, 602.0, 2]], "BEB_cross_section_Å²": {"10 eV": 0.289, "12 eV": 0.927, "15 eV": 2.5, "20 eV": 6.24, "30 eV": 11.7, "50 eV": 16.2, "70 eV": 17.0, "100 eV": 16.5, "200 eV": 12.9, "500 eV": 7.48, "1000 eV": 4.51}, "its_peak": {"eV": 72, "Å²": 17.0}, "BEB_rate_coefficient_for_Maxwellian_electrons_m³_per_s": {"kT = 2 eV": {"value": 5.1e-16, "with_the_methods'_highest_and_lowest_ionisation_energies": [5e-16, 5.5e-16]}, "kT = 3 eV": {"value": 3.7e-15, "with_the_methods'_highest_and_lowest_ionisation_energies": [3.7e-15, 3.9e-15]}, "kT = 5 eV": {"value": 2.3e-14, "with_the_methods'_highest_and_lowest_ionisation_energies": [2.3e-14, 2.4e-14]}, "kT = 10 eV": {"value": 1.2e-13, "with_the_methods'_highest_and_lowest_ionisation_energies": [1.2e-13, 1.2e-13]}}, "on_G₀W₀'s_levels": {"G₀W₀_levels_[binding_eV,kinetic_eV,electrons,make-up]": [[8.9, 18.2, 2, "94% Se 4p"], [9.4, 43.6, 2, "68% N 2p"], [11.5, 31.8, 2, "39% C 2p, 30% Se 4p"], [12.1, 32.9, 2, "63% C 2p, 24% H 1s"], [12.5, 30.4, 2, "46% C 2p, 27% H 1s"], [13.2, 31.2, 4, "50% C 2p, 36% H 1s"], [13.6, 28.2, 2, "50% C 2p, 37% H 1s"], [14.1, 26.4, 2, "54% C 2p, 32% H 1s"], [14.9, 26.2, 2, "48% C 2p, 30% H 1s"], [15.4, 27.3, 2, "65% C 2p, 23% H 1s"], [15.7, 27.3, 2, "38% C 2p, 23% H 1s"], [16.3, 30.6, 2, "47% C 2p, 22% H 1s"], [18.5, 37.6, 2, "27% H 1s, 22% C 2p"], [21.5, 27.7, 2, "38% Se 4s, 23% H 1s"], [22.5, 33.6, 4, "41% C 2s, 30% H 1s"], [24.7, 34.8, 2, "40% C 2s"], [28.0, 42.0, 2, "40% N 2s, 24% C 2s"], [279.6, 435.5, 8, "99% C 1s", "DFT's"], [392.4, 601.4, 2, "100% N 1s", "DFT's"]], "BEB_cross_section_Å²": {"10 eV": 0.332, "12 eV": 1.11, "15 eV": 3.18, "20 eV": 7.52, "30 eV": 13.6, "50 eV": 18.3, "70 eV": 19.0, "100 eV": 18.3, "200 eV": 14.2, "500 eV": 8.17, "1000 eV": 4.91}, "its_peak": {"eV": 70, "Å²": 19.0}, "BEB_rate_coefficient_for_Maxwellian_electrons_m³_per_s": {"kT = 2 eV": 6.2e-16, "kT = 3 eV": 4.6e-15, "kT = 5 eV": 2.8e-14, "kT = 10 eV": 1.4e-13}, "agreement": "Its first level, at 8.92 eV, is 1% above ωB97M-V's vertical ionisation energy without its spin–orbit shift. Its peak is 12% above that on Hartree–Fock's levels, and its rate at kT = 3 eV is 22% above theirs."}, "in_ωB97M-V": {"dipole_moment_D": 1.64, "mean_polarisability_Å³": 13.1}, "atoms_in_ωB97X-D3(BJ)_Å": "Se 0.000 0.000 0.000; H -0.288 1.259 0.725; C 3.823 -0.505 1.546; C 2.298 -0.417 1.680; C 1.925 0.719 2.642; C 1.742 -1.749 2.187; N 1.795 -0.181 0.308; H 4.287 -0.711 2.523; H 4.102 -1.309 0.847; H 4.242 0.443 1.169; H 0.834 0.783 2.774; H 2.288 1.689 2.264; H 2.371 0.552 3.636; H 2.017 -2.564 1.500; H 2.147 -1.976 3.186; H 0.645 -1.715 2.260; H 2.297 0.575 -0.141", "run_times": ["ωB97X-D3(BJ) relaxations of a neutral species, with its vibrations, and its single points in four functionals and with spin–orbit coupling, and its ions at that structure, its Hartree–Fock orbitals and its dipole in small fields, in PySCF (17 atoms): 545 s on 8 vCPUs (Intel Xeon).", "ωB97X-D3(BJ) single points of a neutral and its cation, with the neutral's Hartree–Fock orbitals and G0W0 levels, in PySCF (17 atoms): 127 s on 4 vCPUs (AMD EPYC)."]}